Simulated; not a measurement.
{"formula": "BaCu5Ga2", "space_group": "Immm", "property": "optical response and colour of a metal", "method": {"name": "r²SCAN", "program": "dft", "known_error": "In our tests on 21 metals, its reflectance near 633 nm missed the measured one by 4 percentage points in the median, but by 19 to 28 in copper, TiN and AuAl₂, and in an earlier test by 38 in VN."}, "notes": ["The spectrum is that of independent particles, without local fields or spin–orbit coupling. The free electrons' damping isn't calculated, but taken as 0.1 eV. The transitions between bands are smeared by 0.1 eV, and their lifetimes, which would smooth peaks and dips, are left out.", "A reflectance is a flat surface's at normal incidence, and the colour is that of its mirror reflection in daylight. They and ε are means over polarisations. The film is free-standing and has that mean ε, and the sunlight is AM1.5G. The sphere is far smaller than the wavelength, and a value for a range is a mean over photon energy.", "r²SCAN puts the filled d bands of Cu too high, so any transitions from them begin too low, in a true metal by some tenths of an eV.", "The lowest plasmon is taken as the first energy at which ε₁ rises through zero with an ε₂ under 2, or under 5 if that zero is sharp. The strongest peak of energy loss can lie far higher. Over 8 eV ε₁ often grazes zero, so the plasmon can be many eV wide, and another zero could have counted. Its energy hasn't been tested against measurement."], "values": {"unscreened_plasma_energy_of_free_electrons_eV": 5.1, "least_unscreened_plasma_energy_over_polarisations_eV": 3.97, "polarisation_of_plasmon_and_onset": "along a", "lowest_plasmon_eV": 11.62, "interband_onset_eV": null, "reflectance_percent": {"450 nm": 55, "550 nm": 69, "633 nm": 79, "650 nm": 80}, "permittivity_at_633_nm": {"ε1": -17, "ε2": 10}, "interband_ε2": {"0.5 eV": 72, "0.75 eV": 56, "1 eV": 41, "1.25 eV": 34, "1.5 eV": 30, "2 eV": 9.3, "3 eV": 7.2, "5 eV": 6.8}, "plasmonic_quality_−ε1/ε2_at_633_nm": 1.6, "colour_CIELAB": {"L*": 87, "a*": 3, "b*": 13, "C*": 13}, "sunlight_absorbed_by_an_opaque_piece_percent": 28, "daylight_through_a_10_nm_film_percent": 38, "width_of_hyperbolic_range_eV": 0.0, "absorption_of_a_small_sphere_in_water_um2_per_um3": {"400 to 700 nm": 26, "700 to 1350 nm": 3.1}, "mean_interband_ε2_from_800_to_2500_nm": 45}, "structure": {"cell": {"a": 4.094, "b": 6.742, "c": 9.961}, "sites": [["Ba", "2a", 0, 0, 0], ["Cu", "2d", 0.5, 0, 0.5], ["Cu", "8l", 0, 0.1758, 0.3646], ["Ga", "4j", 0.5, 0, 0.2596]], "relaxed_in": "r²SCAN", "starting_structure": "a calculated one from the Alexandria database"}, "ground_state": {"method": "r²SCAN", "program": "dft", "energy_above_hull_meV_per_atom": 178, "magnetic_order": "none"}, "notes_on_the_results": {"notes": ["The free electrons' plasma energy is 5.10 eV (6.1 along a, 5.0 along b and 4.0 along c). The plasmon is given for light polarised along a, where the crystal conducts best. That polarisation's ε₁ first rises through zero at 4.19 eV, but with an ε₂ of 4.5 that is too damped to count as a plasmon. With such a loss a zero counts only if its width is under a fifth of its energy, and this one's width is 1.51 eV. The lowest zero that is sharp, or has little loss, is the plasmon at 11.62 eV.", "Up to 8 eV, the mean ε₂ of the transitions between bands has a local peak of 7.1 at 5.1 eV. For light polarised along a, the ε₂ of the transitions between bands is already over 1 at 0.3 eV, the lowest energy that is looked at, so no onset is given. A clear window, in which it stays under 1 just above the plasmon, is looked for only where the plasmon lies under 5 eV.", "At 633 nm, depending on the polarisation, it reflects 81% along a, 80% along b and 76% along c, a contrast of 5 points.", "Between 0.5 and 5 eV, a small sphere of it in water absorbs with its most prominent peak at 3.88 eV, where its cross-section for each volume is 70 μm² per μm³ and ε is −1.9 + 4.3i for the polarisation that absorbs most. The sphere's plasmon needs ε₁ near −3.5 and a small ε₂.", "From 3.97 eV to 4.81 eV, ε₁ is negative for one polarisation and positive for another. But to count as hyperbolic it has to be larger in size than ε₂ in both, and no such range is 0.05 eV wide. Within that stretch it comes nearest at 4.28 eV, where ε is 0.50 + 5.0i along a, −1.2 + 5.2i along b and 1.1 + 6.6i along c."]}, "run_times": {"this_property": ["r²SCAN single point with independent-particle optics (8 atoms, 540 k-points, 270-point k-mesh for the optics, 115 bands, k·p interpolation between the k-points): 2.1 min on 4 vCPUs (Intel Xeon)."]}}